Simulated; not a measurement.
{"series": "Ag in elemental metals, on the host's site", "what_changes": "the host", "about": "These values are gathered from the members' own records, and the series may have further members that aren't given here. A pair of members is compared in the methods that have both. The methods disagree on it if two put it in opposite orders, each by more than any stated margin, and it's otherwise too close to tell if one is within that margin. Signs are counted likewise. A percentage is null where the mean size is within the margin. Agreement between methods doesn't show that they're right.", "quantities": [{"quantity": "the solution energy from the guest's element, with the replaced atom going to its own pure element, in eV", "methods_and_checks": [{"for": ["Al", "Ti", "Cu", "Zr", "Nb", "Mo", "Ru", "Rh", "Hf", "Ta", "β-Ta", "W", "β-W", "Re", "Os", "Ir", "Au"], "about": "Calculated in the DFT code at 0 K, at r²SCAN's structures, which began from a learned potential's search. The other methods are single points. These solution energies haven't been checked against measurements."}, {"for": ["V", "Co", "fcc Co", "Ni", "Pd", "Pt"], "about": "The other methods are single points. These solution energies haven't been checked against measurements."}], "members": [{"member": "Al", "r²SCAN": 0.21, "PBEsol": -0.04, "RPBE": 0.05, "optB86b-vdW": 0.01}, {"member": "Ti", "r²SCAN": 0.33, "PBEsol": 0.18, "RPBE": 0.29, "optB86b-vdW": 0.22}, {"member": "V"}, {"member": "Co"}, {"member": "fcc Co"}, {"member": "Ni"}, {"member": "Cu", "r²SCAN": 0.56, "PBEsol": 0.47, "RPBE": 0.46, "optB86b-vdW": 0.46}, {"member": "Zr", "r²SCAN": 0.26, "PBEsol": 0.06, "RPBE": 0.16, "optB86b-vdW": 0.08}, {"member": "Nb", "r²SCAN": 0.5, "PBEsol": 0.41, "RPBE": 0.53, "optB86b-vdW": 0.45}, {"member": "Mo", "r²SCAN": 2.06, "PBEsol": 1.83, "RPBE": 1.97, "optB86b-vdW": 1.83}, {"member": "Ru", "r²SCAN": 2.0, "PBEsol": 1.89, "RPBE": 1.93, "optB86b-vdW": 1.87}, {"member": "Rh", "r²SCAN": 1.12, "PBEsol": 1.1, "RPBE": 1.07, "optB86b-vdW": 1.06}, {"member": "Pd"}, {"member": "Hf", "r²SCAN": 0.44, "PBEsol": 0.24, "RPBE": 0.33, "optB86b-vdW": 0.26}, {"member": "Ta", "r²SCAN": 0.75, "PBEsol": 0.7, "RPBE": 0.76, "optB86b-vdW": 0.75}, {"member": "β-Ta", "r²SCAN": 0.79, "PBEsol": 0.55, "RPBE": 0.8, "optB86b-vdW": 0.63}, {"member": "W", "r²SCAN": 2.6, "PBEsol": 2.33, "RPBE": 2.46, "optB86b-vdW": 2.33}, {"member": "β-W", "r²SCAN": 2.31, "PBEsol": 1.96, "RPBE": 2.22, "optB86b-vdW": 2.04}, {"member": "Re", "r²SCAN": 1.8, "PBEsol": 1.67, "RPBE": 1.85, "optB86b-vdW": 1.73}, {"member": "Os", "r²SCAN": 2.7, "PBEsol": 2.51, "RPBE": 2.61, "optB86b-vdW": 2.5}, {"member": "Ir", "r²SCAN": 1.56, "PBEsol": 1.48, "RPBE": 1.51, "optB86b-vdW": 1.44}, {"member": "Pt"}, {"member": "Au", "r²SCAN": -0.23, "PBEsol": -0.17, "RPBE": -0.17, "optB86b-vdW": -0.18}]}, {"quantity": "the migration barrier of the guest and a vacancy as a pair, along the easiest direction, in eV", "methods_and_checks": [{"for": ["Al", "Ti", "Cu", "Zr", "Nb", "Mo", "Ru", "Rh", "Hf", "Ta", "W", "β-W", "Re", "Os", "Ir", "Au"], "about": "Calculated in the DFT code at 0 K, at r²SCAN's structures, which began from a learned potential's search. The other methods are single points. In metals, solutes' activation energies by vacancies were on average 6% off the measured ones, and their differences 74%. That misses our mark for the differences."}, {"for": ["V", "Co", "fcc Co", "Ni", "Pd", "Pt"], "about": "The other methods are single points. In metals, solutes' activation energies by vacancies were on average 6% off the measured ones, and their differences 74%. That misses our mark for the differences."}], "members": [{"member": "Al", "r²SCAN": 0.76, "PBEsol": 0.59, "RPBE": 0.6, "optB86b-vdW": 0.53}, {"member": "Ti", "r²SCAN": 0.82, "PBEsol": 0.74, "RPBE": 0.67, "optB86b-vdW": 0.7}, {"member": "V"}, {"member": "Co"}, {"member": "fcc Co"}, {"member": "Ni"}, {"member": "Cu", "r²SCAN": 0.8, "PBEsol": 0.81, "RPBE": 0.67, "optB86b-vdW": 0.72}, {"member": "Zr", "r²SCAN": 0.86, "PBEsol": 0.85, "RPBE": 0.73, "optB86b-vdW": 0.81}, {"member": "Nb", "r²SCAN": 0.93, "PBEsol": 0.9, "RPBE": 0.77, "optB86b-vdW": 0.84}, {"member": "Mo", "r²SCAN": 1.4, "PBEsol": 1.25, "RPBE": 1.21, "optB86b-vdW": 1.2}, {"member": "Ru", "r²SCAN": 2.32, "PBEsol": 2.4, "RPBE": 2.12, "optB86b-vdW": 2.28}, {"member": "Rh", "r²SCAN": 1.83, "PBEsol": 2.04, "RPBE": 1.7, "optB86b-vdW": 1.87}, {"member": "Pd"}, {"member": "Hf", "r²SCAN": 0.95, "PBEsol": 0.84, "RPBE": 0.88, "optB86b-vdW": 0.86}, {"member": "Ta", "r²SCAN": 1.17, "PBEsol": 1.04, "RPBE": 0.97, "optB86b-vdW": 0.98}, {"member": "W", "r²SCAN": 1.97, "PBEsol": 1.81, "RPBE": 1.73, "optB86b-vdW": 1.76}, {"member": "β-W", "r²SCAN": 3.2, "PBEsol": 3.1, "RPBE": 2.96, "optB86b-vdW": 2.98}, {"member": "Re", "r²SCAN": 1.81, "PBEsol": 1.86, "RPBE": 1.71, "optB86b-vdW": 1.79}, {"member": "Os", "r²SCAN": 3.16, "PBEsol": 3.22, "RPBE": 2.94, "optB86b-vdW": 3.05}, {"member": "Ir", "r²SCAN": 2.56, "PBEsol": 2.7, "RPBE": 2.37, "optB86b-vdW": 2.49}, {"member": "Pt"}, {"member": "Au", "r²SCAN": 0.54, "PBEsol": 0.68, "RPBE": 0.5, "optB86b-vdW": 0.6}]}, {"quantity": "the activation energy with equilibrium vacancies, in eV", "methods_and_checks": [{"for": ["Al", "Ti", "Cu", "Zr", "Nb", "Mo", "Ru", "Rh", "Hf", "Ta", "W", "β-W", "Re", "Os", "Ir", "Au"], "about": "Calculated in the DFT code at 0 K, at r²SCAN's structures, which began from a learned potential's search. The other methods are single points. In metals, solutes' activation energies by vacancies were on average 6% off the measured ones, and their differences 74%. That misses our mark for the differences."}, {"for": ["V", "Co", "fcc Co", "Ni", "Pd", "Pt"], "about": "The other methods are single points. In metals, solutes' activation energies by vacancies were on average 6% off the measured ones, and their differences 74%. That misses our mark for the differences."}], "members": [{"member": "Al", "r²SCAN": 1.4, "PBEsol": 1.24, "RPBE": 1.1, "optB86b-vdW": 1.04}, {"member": "Ti", "r²SCAN": 2.95, "PBEsol": 2.81, "RPBE": 2.6, "optB86b-vdW": 2.73}, {"member": "V"}, {"member": "Co"}, {"member": "fcc Co"}, {"member": "Ni"}, {"member": "Cu", "r²SCAN": 1.8, "PBEsol": 1.93, "RPBE": 1.51, "optB86b-vdW": 1.74}, {"member": "Zr", "r²SCAN": 3.05, "PBEsol": 2.95, "RPBE": 2.69, "optB86b-vdW": 2.9}, {"member": "Nb", "r²SCAN": 3.5, "PBEsol": 3.56, "RPBE": 3.19, "optB86b-vdW": 3.46}, {"member": "Mo", "r²SCAN": 3.95, "PBEsol": 3.73, "RPBE": 3.48, "optB86b-vdW": 3.6}, {"member": "Ru", "r²SCAN": 4.71, "PBEsol": 5.01, "RPBE": 4.36, "optB86b-vdW": 4.8}, {"member": "Rh", "r²SCAN": 3.48, "PBEsol": 3.98, "RPBE": 3.25, "optB86b-vdW": 3.7}, {"member": "Pd"}, {"member": "Hf", "r²SCAN": 3.38, "PBEsol": 3.13, "RPBE": 3.04, "optB86b-vdW": 3.12}, {"member": "Ta", "r²SCAN": 4.04, "PBEsol": 4.0, "RPBE": 3.64, "optB86b-vdW": 3.87}, {"member": "W", "r²SCAN": 4.95, "PBEsol": 4.64, "RPBE": 4.38, "optB86b-vdW": 4.48}, {"member": "β-W", "r²SCAN": 6.52, "PBEsol": 6.48, "RPBE": 6.01, "optB86b-vdW": 6.22}, {"member": "Re", "r²SCAN": 4.84, "PBEsol": 5.1, "RPBE": 4.58, "optB86b-vdW": 4.89}, {"member": "Os", "r²SCAN": 5.88, "PBEsol": 6.16, "RPBE": 5.48, "optB86b-vdW": 5.83}, {"member": "Ir", "r²SCAN": 4.02, "PBEsol": 4.35, "RPBE": 3.68, "optB86b-vdW": 4.08}, {"member": "Pt"}, {"member": "Au", "r²SCAN": 0.98, "PBEsol": 1.35, "RPBE": 0.79, "optB86b-vdW": 1.21}]}, {"quantity": "the binding energy of the lowest pair of the guest and a vacancy, positive where they attract, in eV", "methods_and_checks": [{"for": ["Al", "Ti", "Cu", "Zr", "Nb", "Mo", "Ru", "Rh", "Hf", "Ta", "W", "β-W", "Re", "Os", "Ir", "Au"], "about": "Calculated in the DFT code at 0 K, at r²SCAN's structures, which began from a learned potential's search. The other methods are single points. In metals, solutes' activation energies by vacancies were on average 6% off the measured ones, and their differences 74%. That misses our mark for the differences."}, {"for": ["V", "Co", "fcc Co", "Ni", "Pd", "Pt"], "about": "The other methods are single points. In metals, solutes' activation energies by vacancies were on average 6% off the measured ones, and their differences 74%. That misses our mark for the differences."}], "members": [{"member": "Al", "r²SCAN": 0.1, "PBEsol": 0.04, "RPBE": 0.04, "optB86b-vdW": 0.01}, {"member": "Ti", "r²SCAN": 0.21, "PBEsol": 0.14, "RPBE": 0.15, "optB86b-vdW": 0.15}, {"member": "V"}, {"member": "Co"}, {"member": "fcc Co"}, {"member": "Ni"}, {"member": "Cu", "r²SCAN": 0.16, "PBEsol": 0.14, "RPBE": 0.13, "optB86b-vdW": 0.13}, {"member": "Zr", "r²SCAN": 0.1, "PBEsol": 0.08, "RPBE": 0.09, "optB86b-vdW": 0.08}, {"member": "Nb", "r²SCAN": 0.22, "PBEsol": 0.2, "RPBE": 0.19, "optB86b-vdW": 0.19}, {"member": "Mo", "r²SCAN": 0.56, "PBEsol": 0.5, "RPBE": 0.53, "optB86b-vdW": 0.5}, {"member": "Ru", "r²SCAN": 0.43, "PBEsol": 0.43, "RPBE": 0.41, "optB86b-vdW": 0.41}, {"member": "Rh", "r²SCAN": 0.2, "PBEsol": 0.23, "RPBE": 0.21, "optB86b-vdW": 0.21}, {"member": "Pd"}, {"member": "Hf", "r²SCAN": 0.09, "PBEsol": 0.07, "RPBE": 0.08, "optB86b-vdW": 0.07}, {"member": "Ta", "r²SCAN": 0.3, "PBEsol": 0.31, "RPBE": 0.28, "optB86b-vdW": 0.29}, {"member": "W", "r²SCAN": 0.62, "PBEsol": 0.59, "RPBE": 0.59, "optB86b-vdW": 0.56}, {"member": "β-W", "r²SCAN": 0.44, "PBEsol": 0.37, "RPBE": 0.42, "optB86b-vdW": 0.37}, {"member": "Re", "r²SCAN": 0.23, "PBEsol": 0.25, "RPBE": 0.25, "optB86b-vdW": 0.24}, {"member": "Os", "r²SCAN": 0.56, "PBEsol": 0.55, "RPBE": 0.53, "optB86b-vdW": 0.52}, {"member": "Ir", "r²SCAN": 0.2, "PBEsol": 0.19, "RPBE": 0.18, "optB86b-vdW": 0.17}, {"member": "Pt"}, {"member": "Au", "r²SCAN": 0.0, "PBEsol": -0.01, "RPBE": 0.0, "optB86b-vdW": -0.01}]}]}